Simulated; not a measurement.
{"formula": "Ni2InSeS2", "space_group": "Cc", "property": "magnetic ground state among collinear orders", "method": {"name": "r²SCAN", "program": "dft", "known_error": "On insulators without a U in our tests, it told rightly whether a magnet has a net moment or is an antiferromagnet in 124 of 135, missed measured ordered moments by 0.4 μB on average, and gave an order to 9 of 22 that really have none. Its competing phases and elements may have used any of our builds. Put on one zero, their energies agreed within 0.13 meV per atom in nine of ten, but about one magnetic run in fifty ended in another state."}, "notes": ["The moments are spins alone, and a site's is that within a sphere whose radius is about 0.4 of its atom's shortest bond.", "A label such as Ni1 counts that element's sites, in the structure's order.", "r²SCAN's large moments can open a gap in a chalcogenide or pnictide of Fe, Co or Ni that is really a metal, as FeSe is, though a real gap may also be over twice as wide."], "caution": "Some of these results are doubtful; see the notes after them.", "structure": {"cell": {"a": 6.683, "b": 11.584, "c": 6.551, "beta": 106.7}, "sites": [["Ni", "4a", 0, 0.0901, 0], ["Ni", "4a", 0.0003, 0.2535, 0.4513], ["In", "4a", 0.497, 0.0911, 0.4771], ["Se", "4a", 0.4012, 0.4114, 0.1204], ["S", "4a", 0.3527, 0.0966, 0.0764], ["S", "4a", 0.3421, 0.2629, 0.6039]], "relaxed_in": "r²SCAN", "starting_structure": "a calculated one from the Open Quantum Materials Database"}, "values": {"magnetic_order": "antiferromagnetic", "kind_of_order_is_decided_in_this_method": true, "net_moment_μB_per_formula_unit": 0.0, "site_moments_μB": {"Ni1": [0.95, -0.95], "Ni2": [1.06, -1.06], "Se": [0.04, -0.04], "S1": [0.08, -0.08], "S2": [0.04, -0.04]}, "list_of_orders": [{"order": "spins opposed in none of the Ni1–Ni2 pairs at 3.46 Å, none at 3.76 Å, none at 3.99 Å and all at 4.02 Å", "energy_meV_per_magnetic_atom": -5.1}, {"order": "parallel spins", "energy_meV_per_magnetic_atom": 0}, {"order": "spins opposed in none of the Ni1–Ni2 pairs at 3.46 Å, all at 3.76 Å, all at 3.99 Å and half at 4.02 Å", "energy_meV_per_magnetic_atom": 5.6}, {"order": "spins opposed in half of the Ni1–Ni2 pairs at 3.46 Å, none at 3.76 Å, half at 3.99 Å and none at 4.02 Å", "energy_meV_per_magnetic_atom": 7.0}, {"order": "the ground state's order (spins opposed in all of the Ni1–Ni2 pairs at 3.46 Å, none at 3.76 Å, all at 3.99 Å and none at 4.02 Å)", "energy_meV_per_magnetic_atom": 12.0}]}, "ground_state": {"method": "r²SCAN", "program": "dft", "energy_above_hull_meV_per_atom": 88}, "notes_on_the_results": {"notes": ["By their coarse meshes of k-points, the list's energies can be several meV off.", "Spins are opposed in all of the Ni1–Ni2 pairs at 3.51 Å and in none at 3.73 Å. The spins form alternating (001) layers, 3.1 Å apart.", "This is the lowest state found from 13 collinear starts. The list's distances and energies, per Ni, are from rougher runs with fewer k-points, on the structure relaxed from parallel spins. With the two compared states relaxed and with the full k-points, this state lies 10.6 meV per Ni below parallel spins. The order that is lowest in the list ends 2.5 meV per Ni above this one. The list leaves out further states, from +11.7 up.", "This order ends lower than in the list, after a relaxation that strains the crystal by up to 1.5% and shifts atoms by up to 0.15 Å."]}}